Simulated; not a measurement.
{"formula": "Sr2CaPd9", "space_group": "R-3m", "property": "Bader charges", "method": {"name": "r²SCAN, with Bader's analysis of the density", "program": "our DFT code", "known_error": "In our tests on over 100 crystals, our DFT code's and VASP's mean charges of an element differed by 0.01 e in the median, and by about 0.3 e at most, in perchlorates, where our DFT code's match a calculation with all the electrons."}, "notes": ["Sites are numbered by element in the order of the structure's list, and are given only where an element's atoms differ by 0.05 e or more.", "A Bader charge is not an oxidation state: in a salt it's usually smaller, and in an alloy it also counts how the atoms share the space.", "Our own script averages the atoms' charges, and gives any maximum of the density on a bond between two like atoms of a non-metal or metalloid to those atoms.", "Electrons between the atoms, as in an electride, count as an atom's unless the density has a maximum there."], "structure": {"cell": {"a": 5.41, "c": 27.008}, "sites": [["Sr", "6c", 0, 0, 0.1392], ["Ca", "3a", 0, 0, 0], ["Pd", "3b", 0, 0, 0.5], ["Pd", "6c", 0, 0, 0.3327], ["Pd", "18h", 0.1662, 0.8338, 0.2508]], "relaxed_in": "r²SCAN", "starting_structure": "a calculated one from the Alexandria database"}, "values": {"mean_charges_e": {"Sr": 1.33, "Ca": 1.47, "Pd": -0.46}, "charges_of_unlike_sites_e": {"Pd1": -0.61, "Pd2": -0.35, "Pd3": -0.47}, "mean_basin_volumes_Å3": {"Sr": 17.4, "Ca": 14.2, "Pd": 19.9}}, "ground_state": {"method": "r²SCAN", "program": "our DFT code", "energy_above_hull_meV_per_atom": 28, "magnetic_order": "none"}, "run_times": {"this_property": ["Our DFT code, r²SCAN single point with Bader charges (12 atoms, 500 k-points): 35 s on 4 vCPUs (AMD EPYC)."]}}